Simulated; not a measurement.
{"formula": "LaYNBr3", "space_group": "C2/m", "property": "spin–orbit splittings at the band edges", "method": {"name": "r²SCAN with spin–orbit coupling", "program": "dft", "known_error": "In our tests on 11 semiconductors with no atom heavier than tellurium, r²SCAN's split-off energies were typically 5% under the measured ones (in Carrier and Wei, arXiv:cond-mat/0403409), while its gaps are usually too narrow, and its spin splittings have had only one test against measurement (Sakano et al., arXiv:1205.3005)."}, "notes": ["The bands, and so the gap, were made self-consistent with spin–orbit coupling, with no atom moved.", "The crystal has an inversion, which with time reversal keeps every level twofold, so no band's spins are split.", "Coordinates of k are in the reciprocal axes of the conventional cell.", "The remaining notes are on the crystal's structure and ground state.", "The gap of a halide in r²SCAN+rVV10 is typically 25 to 35% too narrow, by our tests."], "structure": {"cell": {"a": 16.925, "b": 3.999, "c": 11.217, "beta": 119.67}, "sites": [["La", "4i", 0.1331, 0, 0.2874], ["Y", "4i", 0.4181, 0, 0.0424], ["N", "4i", 0.4303, 0, 0.8517], ["Br", "4i", 0.0585, 0, 0.7534], ["Br", "4i", 0.2222, 0, 0.1101], ["Br", "4i", 0.3429, 0, 0.4828]], "relaxed_in": "r²SCAN+rVV10", "starting_structure": "a calculated one from the Open Quantum Materials Database"}, "values": {"r²SCAN_gap_without_the_coupling_eV": 2.18, "r²SCAN_gap_with_the_coupling_eV": 2.18, "valence_top_at": "near k = (0.17, 0.5, 0)", "conduction_bottom_at": "zone-boundary point k = (1, 0, 0)", "valence_spin_splitting_meV": 0, "valence_spin_splitting_coefficient_α_eV_Å": 0, "conduction_spin_splitting_meV": 0, "conduction_spin_splitting_coefficient_α_eV_Å": 0}, "ground_state": {"method": "r²SCAN+rVV10", "program": "dft", "energy_above_hull_meV_per_atom": 42, "magnetic_order": "none"}, "notes_on_the_results": {"notes": ["Without the coupling, neither edge is a threefold level that lies clear of the other bands, so no split-off energy is given."]}, "run_times": {"this_property": ["r²SCAN single point, 2 runs (12 atoms): 10 s (36 k-points) and 26 s (120 k-points) on 4 vCPUs (Intel Xeon).", "r²SCAN single point with band energies (12 atoms, 36 k-points, bands at 61 k-points): 8 s on 16 vCPUs (Intel Xeon).", "r²SCAN single point with band energies (12 atoms, 36 k-points, bands at 18 k-points): 29 s on 4 vCPUs (Intel Xeon).", "r²SCAN+SOC single point with band energies (12 atoms, 36 k-points, with a search for the band edges over many further k-points): 7 s on 16 vCPUs (AMD EPYC).", "Together these used 8.3 vCPU-minutes."]}}